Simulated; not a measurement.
{"formula": "Os", "space_group": "P6_3/mmc", "property": "sound speeds, the Debye temperature, and rough estimates of the thermal conductivity", "method": {"name": "Christoffel's equation for sound, starting from the crystal as relaxed in revPBE", "program": "dft", "run_in": "revPBE", "by_quantity": ["Debye temperature, longitudinal speed of sound, transverse speed of sound: revPBE, from the elastic constants"], "in_general": "The elastic constants, from strained cells in the ground state's own method, give the speeds and the Debye temperature. Cahill's model gives the conductivity of a glass, and Slack's formula a rough one for the crystal, with no scattering calculated and the anharmonicity guessed from Poisson's ratio. In our test on 51 measured crystals, with r²SCAN's elastic constants, Slack's was typically off by a factor of 2.6, either way. The ground state's own program gives the stresses. Our own scripts fit the elastic constants to them, and apply the published formulas."}, "values": {"longitudinal_sound_speed_of_a_polycrystal_in_km/s": 5.77, "shear_sound_speed_of_a_polycrystal_in_km/s": 3.42, "Debye_mean_of_the_sound_speeds_in_km/s": 3.79, "highest_sound_speed_in_any_direction_in_km/s": 6.05, "lowest_sound_speed_in_any_direction_in_km/s": 3.38, "acoustic_impedance_of_a_polycrystal_in_MRayl": 126.8, "Debye_temperature_from_the_elastic_constants_in_K": 463, "least_lattice_thermal_conductivity_at_300_K_by_Cahill's_model_in_W/(m_K)": 1.03, "lattice_thermal_conductivity_at_300_K_by_Slack's_formula_in_W/(m_K)": null}, "structure": {"cell": {"a": 2.761, "c": 4.356}, "sites": [["Os", "2c", "1/3", "2/3", 0.25]], "relaxed_in": "revPBE", "starting_structure": "a measured one from the Crystallography Open Database"}, "notes_on_the_results": {"notes": ["Sound, from the elastic constants by the DFT code's revPBE: in a polycrystal 5.77 km/s lengthwise and 3.42 in shear, from a bulk modulus of 390 GPa, a shear modulus of 257 GPa and a density of 21.97 g/cm³. Its acoustic impedance is 126.8 MRayl.", "The three waves' speeds in km/s are 5.71, 3.38 and 3.38 along a; 6.05, 3.38 and 3.38 along c. Over all directions they range from 3.38 to 6.05.", "Debye temperature: 463 K, from a mean speed of 3.79 km/s, which is over the single crystal's directions and weights the slowest waves most.", "Cahill's model gives 1.03 W/(m K) at 300 K for the conductivity that its lattice would have as a glass, which is roughly the least that it could have.", "In revPBE it is a metal, whose electrons carry and scatter heat, so Slack's estimate is left out."]}, "run_times": {"this_calculation": ["revPBE relaxation in a fixed cell for the elastic constants, 2 runs (2 atoms, 15,979 k-points, 1 step): 9 to 11 s each on 4 vCPUs (Intel Xeon).", "revPBE relaxation in a fixed cell for the elastic constants, 2 runs (2 atoms, 15,979 k-points, 3 steps): 13 to 14 s each on 16 vCPUs (AMD EPYC).", "Together these used 8.5 vCPU-minutes."]}}